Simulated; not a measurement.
{"material": "amorphous Al₄₅Si₃₉Sc₁₆ oxide", "family": "silicate, aluminate and oxynitride glasses", "design": {"Al": 45, "Mg": 0, "Sr": 0, "La": 0, "Y": 0, "Sc": 16, "Ta": 0, "Ti": 0, "nitrogen": 0}, "nominal_atomic_percent": {"Al": 16.7, "Si": 14.47, "Sc": 5.94, "O": 62.89}, "method": "A learned potential (a NEP fitted to r²SCAN) cooled 16 melts of about 400 atoms from 3622 K at 7 K/ps in LAMMPS. Anions were kept from pairing in the melts, and any percentage of N in the name is of the anions. The densities and neighbours are the potential's, at 300 K, over the 16 that stayed amorphous. The mean coordination counts the anions around a cation, which lie within 2.4 Å of Al, 2.75 Å of Sc and 2.1 Å of Si. The neighbours are counted in the same way. The rest are means over small cells, which the potential quenched faster. r²SCAN in the DFT code relaxed the atoms without spin, in a cell whose volume the potential had set, and HSE06 was run on the result. A gap lies between a cell's highest filled and lowest empty levels at Γ, so tail and defect states count. The formation energy is from the elements' crystals and O₂ and N₂ molecules, with no correction. The quench is many orders of magnitude faster than any real melt's, and the glass has no hydrogen or pores, so a deposited film may be denser or lighter. This composition may crystallise or unmix when it is really melted.", "check_against_measurements": {"summary": "This method's density was compared with 56 measurements on bulk silicate, aluminate and oxynitride glasses, of which 23 were new after the potential's last refit. It was 4% low on average and 11% low at worst, in the only glass with Ta, and a change between two glasses was off by 3.7% (root mean square). Only one glass had Ti, and every one with nitrogen also had Mg, Sr, Sc, Y or La. The number density is the same quantity over the known mean mass, so it has the same errors. No deposited film was compared, and nor was any gap, formation energy or coordination number.", "properties": {"density": {"bar": "met", "least_change_taken_as_resolved": "8%"}, "number density": {"bar": "met", "least_change_taken_as_resolved": "8%"}}}, "density_g_per_cm3": {"mean": 2.723, "standard_error": 0.012}, "atoms_per_nm3": {"mean": 77.003, "standard_error": 0.34}, "mean_coordination": {"mean": 4.416, "standard_error": 0.01}, "formation_energy_ev_per_atom": {"mean": -3.11, "standard_error": 0.006}, "r2scan_gap_ev": {"mean": 4.155, "standard_error": 0.079}, "hse06_gap_ev": {"mean": 5.484, "standard_error": 0.08}, "each_glass_density_g_per_cm3": [2.76, 2.635, 2.699, 2.655, 2.714, 2.684, 2.779, 2.754, 2.756, 2.779, 2.73, 2.743, 2.663, 2.739, 2.806, 2.68], "neighbours": {"Al": {"O": {"number": 4.291, "distance_angstrom": 1.808}}, "Sc": {"O": {"number": 5.77, "distance_angstrom": 2.175}}, "Si": {"O": {"number": 4.006, "distance_angstrom": 1.632}}}, "small_cells": {"asked": 6, "relaxed": 6, "with_hse06": 6, "whose_relaxation_ended_early": 0, "with_crystalline_order": 0}, "run_times": ["a learned potential's quench at 7 K/ps in LAMMPS, 4 melts to a run, 4 runs (399 to 404 atoms): 2,796 to 4,871 s each on 4 vCPUs (AMD EPYC).", "a learned potential's quench of 6 small cells in LAMMPS (78 atoms): 263 s on 4 vCPUs (Intel Xeon).", "r²SCAN relaxation, 6 runs (78 to 81 atoms): 25 to 61 s each on 16 vCPUs (AMD EPYC, Intel Xeon).", "r²SCAN single point, 6 runs (78 to 81 atoms): 5 to 10 s each on 16 vCPUs (AMD EPYC, Intel Xeon).", "HSE06 single point, 6 runs (78 to 81 atoms): 9 to 21 s each on 16 vCPUs (AMD EPYC, Intel Xeon)."]}